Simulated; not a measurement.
{"material": "amorphous Si₀.₆Hf₀.₄O₂ on InGaAs₂", "family": "amorphous insulators on silicon, germanium and other cubic channels", "design": {"channel": "InGaAs2", "host": "Si", "guest": "Hf", "share": 0.4, "nitrogen": 0}, "what": "one periodic stack of amorphous Si₀.₆Hf₀.₄O₂ and InGaAs₂(001), with two interfaces", "formula": "Ga24Hf20In24As40O112Si30", "method": "A stack is periodic, with two abrupt interfaces on InGaAs₂(001), and has no native oxide, interlayer, hydrogen or fixed charge. Both of the channel's faces end in Ga and In. The insulator has just enough extra anions to take the electrons of the faces' cut bonds. The channel is an unstrained, ordered cell of eight atoms, and not a random alloy. The insulator was melted and quenched between the faces by the learned potential PET-MAD, with every mass set to 25 u, under restraints that keep the channel whole, its back bonds free of anions, the anions apart and the film unpolarised. Then r²SCAN relaxed it for up to about eight steps at one k-point, with the channel's inner planes held, and lined up the two sides by the potentials at their atoms. The insulator's edges are medians over 6 cells of the glass alone, which PET-MAD quenched and r²SCAN relaxed. They are from PBE0 with 1/ε∞ of exact exchange, in one snapshot of PET-MAD's zero-point and 300 K vibrations. The channel's edges are HSE06's at r²SCAN's lattice, with the valence edge raised as spin–orbit coupling raises r²SCAN's. The code is our DFT code, but for the channel's lattice and spin–orbit shift and the glass's ε∞, which are VASP's.", "check_against_measurements": {"summary": "This method failed its check, against internal photoemission from one group on 12 channels and photoemission from seven groups on silicon. Between channels, a change in the insulator's conduction edge over the channel's valence edge was 0.68 eV off (root mean square), where 0.5 was allowed and predicting no change gives 0.70. A change of insulator was 0.69 eV off for electrons, against 0.64, and 0.87 for holes, against 0.92. Without silica, both were about twice as far off as predicting no change. Against internal photoemission, the conduction edges of insulators other than silica lay 0.5 eV too low on silicon, on average, and 0.5 eV too high on germanium. Barriers for holes were 0.7 eV too high on average, and Al₂O₃'s and HfO₂'s on silicon 0.9 to 2.3 eV too high. Nine of the alloy channels weren't compared, SiGe among them. The channel's gap, which the barrier for electrons subtracts, is unchecked, as are the density, the permittivity and the bonds.", "properties": {}}, "caveats": ["The potential feels no long-range field, and it sets where the ions near the interface end up, and so the interface's dipole. Melting eight pairs again in r²SCAN moved their mean barriers by up to 0.7 eV, and the standard errors leave that out.", "A stack has a gap if r²SCAN gives it over 0.3 eV at its one k-point. The others are averaged in, and the mean is unsound if they are the majority.", "By our own rule, a cell is partly crystallised if its cations' strongest Bragg peak is over half a perfect crystal's. Glassy ones have 0.15 to 0.4 of it, and some lie between.", "The hybrid's gaps of these glasses can miss those of real films by about 2 eV either way. Silica's is 9.9 eV against a measured 8.9 (Afanas'ev and Stesmans, 2000)."], "this_stack": {"electron_barrier_ev": 3.789, "hole_barrier_ev": 3.671, "r2scan_gap_at_one_k_point_ev": 1.106}, "mean_of_all_stacks": {"electron_barrier_ev": 3.613, "hole_barrier_ev": 3.847, "percent_with_a_gap": 100.0}, "partly_crystallised": false, "strongest_bragg_peak_of_the_cations": 0.194, "mean_atom_of_the_channel_faces": {"bonds_to_insulator_anions": 2.0, "bonds_to_insulator_cations": 0.062, "bonds_along_the_face": 0.0, "share_with_under_four_bonds": 0.188}, "largest_force_left_ev_angstrom": 0.065, "quench_ps": 13.8, "structure_from_learned_potential": {"lattice_angstrom": [[11.782, 0.0, 0.0], [0.0, 11.782, 0.0], [0.0, 0.0, 33.497]], "sites_fractional": [["Ga", 0.9663, 0.9672, 0.4347], ["In", 0.2783, 0.2652, 0.4363], ["Ga", 0.0049, 0.5026, 0.4292], ["In", 0.1864, 0.7171, 0.4665], ["Ga", 0.4997, 0.9966, 0.4439], ["In", 0.7983, 0.3058, 0.4384], ["Ga", 0.4934, 0.5077, 0.4381], ["In", 0.7714, 0.7645, 0.4389], ["As", 0.1252, 0.3704, 0.3923], ["As", 0.4025, 0.1293, 0.3949], ["As", 0.1215, 0.8612, 0.4038], ["As", 0.3718, 0.6425, 0.4014], ["As", 0.6179, 0.3772, 0.3985], ["As", 0.8865, 0.1316, 0.3989], ["As", 0.6136, 0.8736, 0.3963], ["As", 0.8858, 0.6315, 0.391], ["Ga", 0.0049, 0.2496, 0.3509], ["In", 0.2549, 0.0023, 0.3552], ["Ga", 0.0066, 0.7537, 0.3509], ["In", 0.2594, 0.5096, 0.3528], ["Ga", 0.5063, 0.2512, 0.3505], ["In", 0.7452, 0.0012, 0.3529], ["Ga", 0.4948, 0.7492, 0.3538], ["In", 0.7481, 0.501, 0.3509], ["As", 0.1151, 0.125, 0.3078], ["As", 0.385, 0.375, 0.3078], ["As", 0.1151, 0.625, 0.3078], ["As", 0.385, 0.875, 0.3078], ["As", 0.6151, 0.125, 0.3078], ["As", 0.885, 0.375, 0.3078], ["As", 0.6151, 0.625, 0.3078], ["As", 0.885, 0.875, 0.3078], ["Ga", 0.0, 0.0, 0.2638], ["In", 0.25, 0.25, 0.2638], ["Ga", 0.0, 0.5, 0.2638], ["In", 0.25, 0.75, 0.2638], ["Ga", 0.5, 0.0, 0.2638], ["In", 0.75, 0.25, 0.2638], ["Ga", 0.5, 0.5, 0.2638], ["In", 0.75, 0.75, 0.2638], ["As", 0.1151, 0.375, 0.2198], ["As", 0.385, 0.125, 0.2198], ["As", 0.1151, 0.875, 0.2198], ["As", 0.385, 0.625, 0.2198], ["As", 0.6151, 0.375, 0.2198], ["As", 0.885, 0.125, 0.2198], ["As", 0.6151, 0.875, 0.2198], ["As", 0.885, 0.625, 0.2198], ["Ga", 0.0, 0.25, 0.1759], ["In", 0.25, 0.0, 0.1759], ["Ga", 0.0, 0.75, 0.1759], ["In", 0.25, 0.5, 0.1759], ["Ga", 0.5, 0.25, 0.1759], ["In", 0.75, 0.0, 0.1759], ["Ga", 0.5, 0.75, 0.1759], ["In", 0.75, 0.5, 0.1759], ["As", 0.1151, 0.125, 0.1319], ["As", 0.385, 0.375, 0.1319], ["As", 0.1151, 0.625, 0.1319], ["As", 0.385, 0.875, 0.1319], ["As", 0.6151, 0.125, 0.1319], ["As", 0.885, 0.375, 0.1319], ["As", 0.6151, 0.625, 0.1319], ["As", 0.885, 0.875, 0.1319], ["Ga", 0.9917, 0.0068, 0.0935], ["In", 0.2437, 0.2598, 0.09], ["Ga", 0.9984, 0.5053, 0.0906], ["In", 0.2507, 0.7556, 0.0864], ["Ga", 0.5005, 0.9941, 0.0873], ["In", 0.7467, 0.2525, 0.0901], ["Ga", 0.4983, 0.5053, 0.0877], ["In", 0.7417, 0.7561, 0.0848], ["As", 0.1215, 0.3975, 0.047], ["As", 0.3789, 0.1281, 0.0514], ["As", 0.1055, 0.8941, 0.0509], ["As", 0.3912, 0.6321, 0.0403], ["As", 0.6193, 0.3809, 0.0458], ["As", 0.8899, 0.1308, 0.0489], ["As", 0.6047, 0.8742, 0.036], ["As", 0.8891, 0.6273, 0.0452], ["Ga", 0.0135, 0.2566, 0.0101], ["In", 0.2279, 0.0316, 0.0085], ["Ga", 0.9928, 0.7764, 0.0076], ["In", 0.2228, 0.5485, 0.9992], ["Ga", 0.4806, 0.2624, 0.011], ["In", 0.7526, 0.0135, 0.0052], ["Ga", 0.5213, 0.7083, 0.9872], ["In", 0.7965, 0.4568, 0.0075], ["O", 0.615, 0.2043, 0.5453], ["O", 0.1736, 0.9541, 0.7712], ["O", 0.8319, 0.0317, 0.5412], ["O", 0.4781, 0.8403, 0.8804], ["O", 0.8336, 0.5201, 0.7151], ["O", 0.2197, 0.9911, 0.531], ["O", 0.1427, 0.626, 0.8311], ["Si", 0.8639, 0.9274, 0.665], ["O", 0.1889, 0.2076, 0.6306], ["O", 0.0055, 0.3731, 0.8102], ["O", 0.1806, 0.9801, 0.6138], ["Hf", 0.1237, 0.731, 0.6732], ["O", 0.4582, 0.6922, 0.9377], ["O", 0.4663, 0.0548, 0.7003], ["O", 0.5992, 0.2411, 0.6237], ["O", 0.0446, 0.2723, 0.9155], ["O", 0.8023, 0.2053, 0.5941], ["O", 0.7005, 0.3875, 0.5769], ["Hf", 0.0327, 0.9749, 0.8074], ["O", 0.8302, 0.6631, 0.488], ["O", 0.6772, 0.7716, 0.8455], ["Si", 0.9158, 0.0025, 0.5775], ["O", 0.9456, 0.3225, 0.547], ["O", 0.267, 0.7743, 0.9137], ["O", 0.3756, 0.1067, 0.6206], ["O", 0.4621, 0.4002, 0.7731], ["O", 0.883, 0.8844, 0.8047], ["Hf", 0.6212, 0.3932, 0.7576], ["O", 0.5476, 0.1638, 0.9773], ["O", 0.3946, 0.2783, 0.6932], ["Si", 0.0725, 0.9639, 0.8986], ["O", 0.6782, 0.5756, 0.7934], ["O", 0.6438, 0.809, 0.4819], ["O", 0.9858, 0.8874, 0.5662], ["O", 0.171, 0.4121, 0.5274], ["O", 0.317, 0.7998, 0.5629], ["O", 0.9749, 0.5874, 0.5497], ["O", 0.5825, 0.138, 0.9], ["O", 0.7765, 0.8024, 0.546], ["Si", 0.9465, 0.5837, 0.7315], ["Hf", 0.0869, 0.0241, 0.709], ["Si", 0.6935, 0.7831, 0.703], ["Si", 0.2468, 0.0815, 0.6329], ["O", 0.1748, 0.172, 0.7466], ["O", 0.9255, 0.6288, 0.7776], ["O", 0.1144, 0.9206, 0.8558], ["O", 0.5875, 0.3874, 0.8585], ["Si", 0.5533, 0.1411, 0.7763], ["O", 0.5861, 0.1751, 0.8213], ["Hf", 0.7202, 0.4824, 0.8413], ["Si", 0.3942, 0.742, 0.8986], ["Si", 0.6477, 0.1143, 0.8583], ["O", 0.8189, 0.5066, 0.9481], ["O", 0.3681, 0.9674, 0.471], ["Hf", 0.6587, 0.6633, 0.5153], ["Hf", 0.4407, 0.2513, 0.6381], ["O", 0.2405, 0.4767, 0.945], ["O", 0.8088, 0.7043, 0.919], ["O", 0.2351, 0.1593, 0.4807], ["O", 0.8754, 0.8686, 0.9827], ["O", 0.1979, 0.5806, 0.6882], ["O", 0.2706, 0.2581, 0.9279], ["O", 0.2096, 0.8259, 0.7141], ["O", 0.9709, 0.017, 0.7522], ["O", 0.611, 0.2323, 0.7471], ["O", 0.3696, 0.4127, 0.4598], ["O", 0.147, 0.0749, 0.9106], ["Si", 0.5745, 0.4077, 0.9053], ["O", 0.5875, 0.9837, 0.5512], ["O", 0.5887, 0.5566, 0.4765], ["O", 0.6595, 0.6372, 0.9768], ["O", 0.4113, 0.12, 0.5264], ["O", 0.8045, 0.1347, 0.7844], ["Si", 0.0796, 0.2586, 0.654], ["Hf", 0.0029, 0.5373, 0.8331], ["O", 0.8467, 0.6057, 0.8458], ["Si", 0.3313, 0.375, 0.9444], ["O", 0.9992, 0.905, 0.6778], ["O", 0.935, 0.9729, 0.8959], ["O", 0.2694, 0.3383, 0.8136], ["O", 0.8657, 0.9012, 0.4681], ["O", 0.127, 0.3627, 0.6806], ["O", 0.6609, 0.6527, 0.6978], ["O", 0.7769, 0.158, 0.8634], ["O", 0.123, 0.1688, 0.9805], ["O", 0.9828, 0.68, 0.7007], ["O", 0.8053, 0.0055, 0.6998], ["O", 0.5129, 0.6996, 0.5428], ["Si", 0.5076, 0.9519, 0.727], ["O", 0.2433, 0.4087, 0.7442], ["Si", 0.332, 0.4262, 0.7822], ["Hf", 0.3172, 0.4694, 0.5126], ["Hf", 0.3393, 0.152, 0.7224], ["O", 0.4456, 0.4135, 0.5444], ["O", 0.6363, 0.4382, 0.7026], ["Hf", 0.8337, 0.8672, 0.9253], ["O", 0.28, 0.8898, 0.9787], ["O", 0.1324, 0.7555, 0.6174], ["O", 0.7861, 0.8126, 0.6691], ["O", 0.1326, 0.709, 0.9802], ["O", 0.5979, 0.0652, 0.4819], ["O", 0.755, 0.365, 0.7983], ["Hf", 0.8004, 0.9871, 0.7579], ["Si", 0.6831, 0.5096, 0.5972], ["O", 0.9189, 0.346, 0.9804], ["O", 0.0234, 0.5104, 0.8906], ["O", 0.0959, 0.7795, 0.5145], ["O", 0.7456, 0.8065, 0.7487], ["Si", 0.9331, 0.2395, 0.5847], ["O", 0.9954, 0.116, 0.582], ["Si", 0.6784, 0.255, 0.5847], ["O", 0.0474, 0.4905, 0.7374], ["O", 0.8565, 0.9778, 0.6209], ["Hf", 0.1647, 0.8691, 0.5687], ["O", 0.2743, 0.7669, 0.793], ["O", 0.2433, 0.0539, 0.6827], ["Si", 0.2741, 0.6564, 0.8217], ["O", 0.7499, 0.5214, 0.6398], ["O", 0.0918, 0.5622, 0.4698], ["Si", 0.4334, 0.4764, 0.5874], ["O", 0.028, 0.1574, 0.6817], ["O", 0.6329, 0.9816, 0.8471], ["Si", 0.6371, 0.1824, 0.9416], ["Si", 0.3795, 0.6926, 0.5468], ["Hf", 0.011, 0.4542, 0.5186], ["O", 0.0846, 0.8748, 0.9361], ["O", 0.3193, 0.643, 0.504], ["Si", 0.5452, 0.0957, 0.5279], ["Hf", 0.8626, 0.2442, 0.8229], ["Si", 0.6114, 0.8662, 0.8719], ["O", 0.372, 0.355, 0.9904], ["O", 0.3454, 0.5787, 0.5744], ["O", 0.3598, 0.6651, 0.8599], ["O", 0.548, 0.5233, 0.6079], ["O", 0.6496, 0.3235, 0.9345], ["O", 0.8415, 0.3777, 0.8693], ["Si", 0.7224, 0.5338, 0.6863], ["O", 0.9181, 0.4095, 0.4652], ["O", 0.986, 0.3055, 0.6234], ["Si", 0.3046, 0.057, 0.5021], ["O", 0.3274, 0.5552, 0.7958], ["O", 0.4443, 0.4092, 0.9188], ["O", 0.6456, 0.5361, 0.9043], ["Hf", 0.1325, 0.2685, 0.7917], ["O", 0.751, 0.114, 0.9546], ["Hf", 0.931, 0.7371, 0.5296], ["Si", 0.7288, 0.6058, 0.9364], ["Hf", 0.9346, 0.3989, 0.9183], ["O", 0.0297, 0.1488, 0.8195], ["Si", 0.1473, 0.1977, 0.9319], ["Si", 0.2669, 0.8569, 0.7569], ["Si", 0.1981, 0.8098, 0.9529], ["Hf", 0.781, 0.7171, 0.8019], ["O", 0.373, 0.3891, 0.617], ["O", 0.5995, 0.0108, 0.7609], ["O", 0.7249, 0.5963, 0.5648], ["O", 0.4169, 0.1404, 0.7745], ["O", 0.5771, 0.8563, 0.7033], ["O", 0.3969, 0.9012, 0.7506], ["Hf", 0.7154, 0.9331, 0.5172], ["O", 0.6734, 0.8904, 0.9152], ["Si", 0.1593, 0.4658, 0.7096]]}, "structure_after_r2scan": {"lattice_angstrom": [[11.782, 0.0, 0.0], [0.0, 11.782, 0.0], [0.0, 0.0, 33.497]], "sites_fractional": [["Ga", 0.9525, 0.9671, 0.4329], ["In", 0.2685, 0.254, 0.4369], ["Ga", 0.9976, 0.4931, 0.4271], ["In", 0.1593, 0.7089, 0.4697], ["Ga", 0.4913, 0.9851, 0.4389], ["In", 0.7849, 0.2951, 0.4373], ["Ga", 0.4834, 0.5001, 0.4368], ["In", 0.7666, 0.7534, 0.4383], ["As", 0.1233, 0.3651, 0.3917], ["As", 0.3987, 0.1278, 0.3935], ["As", 0.1108, 0.8558, 0.4054], ["As", 0.3692, 0.6433, 0.4012], ["As", 0.6102, 0.3718, 0.3971], ["As", 0.8824, 0.1317, 0.3958], ["As", 0.6107, 0.8649, 0.3941], ["As", 0.8831, 0.6262, 0.3901], ["Ga", 0.0029, 0.2488, 0.35], ["In", 0.2496, 0.9968, 0.3568], ["Ga", 0.0033, 0.7514, 0.3511], ["In", 0.2585, 0.5082, 0.3535], ["Ga", 0.5029, 0.2491, 0.3496], ["In", 0.7419, 0.9974, 0.3529], ["Ga", 0.4915, 0.7438, 0.3526], ["In", 0.7435, 0.4962, 0.3511], ["As", 0.1151, 0.125, 0.3078], ["As", 0.385, 0.375, 0.3078], ["As", 0.1151, 0.625, 0.3078], ["As", 0.385, 0.875, 0.3078], ["As", 0.6151, 0.125, 0.3078], ["As", 0.885, 0.375, 0.3078], ["As", 0.6151, 0.625, 0.3078], ["As", 0.885, 0.875, 0.3078], ["Ga", 0.0, 0.0, 0.2638], ["In", 0.25, 0.25, 0.2638], ["Ga", 0.0, 0.5, 0.2638], ["In", 0.25, 0.75, 0.2638], ["Ga", 0.5, 0.0, 0.2638], ["In", 0.75, 0.25, 0.2638], ["Ga", 0.5, 0.5, 0.2638], ["In", 0.75, 0.75, 0.2638], ["As", 0.1151, 0.375, 0.2198], ["As", 0.385, 0.125, 0.2198], ["As", 0.1151, 0.875, 0.2198], ["As", 0.385, 0.625, 0.2198], ["As", 0.6151, 0.375, 0.2198], ["As", 0.885, 0.125, 0.2198], ["As", 0.6151, 0.875, 0.2198], ["As", 0.885, 0.625, 0.2198], ["Ga", 0.0, 0.25, 0.1759], ["In", 0.25, 0.0, 0.1759], ["Ga", 0.0, 0.75, 0.1759], ["In", 0.25, 0.5, 0.1759], ["Ga", 0.5, 0.25, 0.1759], ["In", 0.75, 0.0, 0.1759], ["Ga", 0.5, 0.75, 0.1759], ["In", 0.75, 0.5, 0.1759], ["As", 0.1151, 0.125, 0.1319], ["As", 0.385, 0.375, 0.1319], ["As", 0.1151, 0.625, 0.1319], ["As", 0.385, 0.875, 0.1319], ["As", 0.6151, 0.125, 0.1319], ["As", 0.885, 0.375, 0.1319], ["As", 0.6151, 0.625, 0.1319], ["As", 0.885, 0.875, 0.1319], ["Ga", 0.9933, 0.0053, 0.092], ["In", 0.2478, 0.2556, 0.0886], ["Ga", 0.9999, 0.5028, 0.0894], ["In", 0.2516, 0.7541, 0.0856], ["Ga", 0.5044, 0.9888, 0.0872], ["In", 0.7471, 0.2526, 0.0894], ["Ga", 0.5005, 0.5028, 0.0863], ["In", 0.7427, 0.7539, 0.0847], ["As", 0.1201, 0.3905, 0.0445], ["As", 0.3788, 0.1159, 0.0499], ["As", 0.103, 0.8875, 0.0484], ["As", 0.3888, 0.6277, 0.0368], ["As", 0.6195, 0.3776, 0.0429], ["As", 0.8884, 0.1292, 0.0467], ["As", 0.6005, 0.8643, 0.036], ["As", 0.8879, 0.6229, 0.0436], ["Ga", 0.0119, 0.2508, 0.0062], ["In", 0.2266, 0.0226, 0.0051], ["Ga", 0.9863, 0.7716, 0.0041], ["In", 0.219, 0.541, 0.9959], ["Ga", 0.4903, 0.2433, 0.0103], ["In", 0.7482, 0.0044, 0.0073], ["Ga", 0.5119, 0.686, 0.9792], ["In", 0.798, 0.4538, 0.0038], ["O", 0.5826, 0.1902, 0.5436], ["O", 0.1405, 0.9229, 0.7619], ["O", 0.8219, 0.0116, 0.5368], ["O", 0.4564, 0.8231, 0.8731], ["O", 0.8164, 0.5222, 0.7097], ["O", 0.198, 0.9467, 0.5182], ["O", 0.1231, 0.6329, 0.8232], ["Si", 0.8287, 0.9178, 0.6619], ["O", 0.1564, 0.1943, 0.6256], ["O", 0.9932, 0.3632, 0.8048], ["O", 0.1692, 0.9733, 0.604], ["Hf", 0.1246, 0.6965, 0.6686], ["O", 0.4533, 0.6679, 0.9291], ["O", 0.4536, 0.0558, 0.6923], ["O", 0.5891, 0.2263, 0.6226], ["O", 0.045, 0.2682, 0.9117], ["O", 0.7801, 0.1893, 0.5853], ["O", 0.6791, 0.374, 0.5719], ["Hf", 0.0103, 0.9567, 0.8014], ["O", 0.8232, 0.656, 0.4889], ["O", 0.6554, 0.752, 0.8406], ["Si", 0.8911, 0.9826, 0.5768], ["O", 0.9338, 0.2889, 0.5379], ["O", 0.2565, 0.7517, 0.9105], ["O", 0.3522, 0.1053, 0.618], ["O", 0.4413, 0.3937, 0.7694], ["O", 0.8608, 0.8657, 0.7996], ["Hf", 0.6038, 0.3871, 0.7568], ["O", 0.5798, 0.1454, 0.9811], ["O", 0.3545, 0.2587, 0.6942], ["Si", 0.0585, 0.9535, 0.8932], ["O", 0.6617, 0.5522, 0.7899], ["O", 0.6308, 0.7927, 0.4784], ["O", 0.9603, 0.8641, 0.5706], ["O", 0.1628, 0.383, 0.5214], ["O", 0.2968, 0.7806, 0.5638], ["O", 0.9618, 0.5485, 0.5504], ["O", 0.5683, 0.114, 0.9001], ["O", 0.7489, 0.7906, 0.5443], ["Si", 0.9317, 0.579, 0.7264], ["Hf", 0.0497, 0.0212, 0.7036], ["Si", 0.6639, 0.7683, 0.6996], ["Si", 0.2227, 0.0737, 0.6281], ["O", 0.1454, 0.1509, 0.744], ["O", 0.9092, 0.6244, 0.7719], ["O", 0.0987, 0.9131, 0.8496], ["O", 0.5839, 0.367, 0.8575], ["Si", 0.5283, 0.132, 0.7748], ["O", 0.5564, 0.1564, 0.821], ["Hf", 0.713, 0.4639, 0.839], ["Si", 0.3801, 0.721, 0.8924], ["Si", 0.6258, 0.0957, 0.8562], ["O", 0.8286, 0.5101, 0.9445], ["O", 0.3569, 0.945, 0.4622], ["Hf", 0.6405, 0.655, 0.5146], ["Hf", 0.4344, 0.2285, 0.6431], ["O", 0.247, 0.4583, 0.9439], ["O", 0.7963, 0.7105, 0.9158], ["O", 0.2142, 0.1275, 0.4728], ["O", 0.8687, 0.8631, 0.9806], ["O", 0.1917, 0.5463, 0.683], ["O", 0.2693, 0.2417, 0.9236], ["O", 0.2121, 0.7871, 0.7078], ["O", 0.9402, 0.0087, 0.7486], ["O", 0.5895, 0.2246, 0.7473], ["O", 0.3612, 0.4042, 0.4583], ["O", 0.1313, 0.0665, 0.9048], ["Si", 0.5806, 0.3849, 0.9047], ["O", 0.5714, 0.9682, 0.5477], ["O", 0.5811, 0.5439, 0.4752], ["O", 0.6543, 0.6241, 0.9721], ["O", 0.3866, 0.0892, 0.521], ["O", 0.7758, 0.1159, 0.7838], ["Si", 0.0479, 0.2476, 0.6483], ["Hf", 0.993, 0.5296, 0.8264], ["O", 0.8353, 0.5908, 0.8405], ["Si", 0.3341, 0.3532, 0.9434], ["O", 0.9641, 0.9056, 0.673], ["O", 0.9204, 0.9604, 0.891], ["O", 0.2535, 0.3221, 0.8117], ["O", 0.8358, 0.9091, 0.4605], ["O", 0.0938, 0.3466, 0.677], ["O", 0.6312, 0.638, 0.6922], ["O", 0.7537, 0.1441, 0.8611], ["O", 0.1197, 0.1592, 0.9764], ["O", 0.9777, 0.6711, 0.6953], ["O", 0.7677, 0.9912, 0.6975], ["O", 0.4934, 0.685, 0.5405], ["Si", 0.487, 0.9508, 0.7201], ["O", 0.2135, 0.3816, 0.7431], ["Si", 0.3101, 0.4094, 0.779], ["Hf", 0.3045, 0.4555, 0.5116], ["Hf", 0.3089, 0.1251, 0.7205], ["O", 0.4275, 0.3888, 0.5436], ["O", 0.6237, 0.4223, 0.7009], ["Hf", 0.8083, 0.8799, 0.9248], ["O", 0.2716, 0.887, 0.9708], ["O", 0.1186, 0.7353, 0.6138], ["O", 0.7577, 0.7983, 0.666], ["O", 0.1258, 0.7026, 0.9768], ["O", 0.5809, 0.0529, 0.4793], ["O", 0.7421, 0.3472, 0.7955], ["Hf", 0.7719, 0.972, 0.7557], ["Si", 0.6724, 0.4967, 0.5929], ["O", 0.9155, 0.3377, 0.9759], ["O", 0.0187, 0.4992, 0.8829], ["O", 0.0597, 0.7513, 0.5179], ["O", 0.7156, 0.7886, 0.7453], ["Si", 0.9123, 0.2191, 0.5784], ["O", 0.9727, 0.0945, 0.582], ["Si", 0.6554, 0.2412, 0.5809], ["O", 0.0285, 0.4825, 0.7332], ["O", 0.8152, 0.967, 0.6176], ["Hf", 0.142, 0.8494, 0.5656], ["O", 0.2783, 0.7593, 0.787], ["O", 0.2103, 0.0369, 0.6771], ["Si", 0.2579, 0.648, 0.815], ["O", 0.7328, 0.5046, 0.6365], ["O", 0.0831, 0.5462, 0.4687], ["Si", 0.4237, 0.4552, 0.5861], ["O", 0.9899, 0.1516, 0.6764], ["O", 0.6179, 0.9636, 0.8428], ["Si", 0.6435, 0.1532, 0.9385], ["Si", 0.3602, 0.6759, 0.5463], ["Hf", 0.0019, 0.4281, 0.515], ["O", 0.0766, 0.8643, 0.9299], ["O", 0.2983, 0.6308, 0.5034], ["Si", 0.5222, 0.0778, 0.5249], ["Hf", 0.8448, 0.2243, 0.8204], ["Si", 0.5914, 0.8475, 0.8675], ["O", 0.3729, 0.3222, 0.9883], ["O", 0.332, 0.5559, 0.572], ["O", 0.3419, 0.6457, 0.8536], ["O", 0.5375, 0.5187, 0.6008], ["O", 0.6602, 0.2943, 0.9305], ["O", 0.8353, 0.3596, 0.8666], ["Si", 0.7019, 0.5221, 0.6827], ["O", 0.908, 0.3991, 0.4612], ["O", 0.9597, 0.2955, 0.6158], ["Si", 0.2856, 0.0254, 0.4941], ["O", 0.2937, 0.5409, 0.7883], ["O", 0.4526, 0.3866, 0.9204], ["O", 0.6513, 0.5145, 0.9026], ["Hf", 0.1155, 0.2543, 0.7893], ["O", 0.7495, 0.0614, 0.946], ["Hf", 0.902, 0.7028, 0.5386], ["Si", 0.7301, 0.6014, 0.9323], ["Hf", 0.9325, 0.3916, 0.9138], ["O", 0.0067, 0.133, 0.8149], ["Si", 0.1431, 0.1865, 0.9279], ["Si", 0.2492, 0.8409, 0.7497], ["Si", 0.1885, 0.8011, 0.948], ["Hf", 0.762, 0.7015, 0.798], ["O", 0.3795, 0.3706, 0.62], ["O", 0.5728, 0.0026, 0.7566], ["O", 0.7264, 0.5843, 0.562], ["O", 0.3925, 0.1321, 0.7713], ["O", 0.5483, 0.8444, 0.6995], ["O", 0.3631, 0.9184, 0.7409], ["Hf", 0.6999, 0.9221, 0.5128], ["O", 0.6455, 0.8706, 0.9113], ["Si", 0.1378, 0.442, 0.7068]]}, "definitions": "The barrier for holes is the channel's valence edge less the insulator's, and that for electrons is the insulator's conduction edge less the channel's. By our own rule, the glass's valence edge passes over one filled level for every 20 anions, which in oxides usually puts it 0.2 to 0.7 eV under the highest, and with nitrogen can put it further. Its conduction edge passes over up to as many empty levels that are spread over fewer than ten atoms.", "run_times": ["r²SCAN and HSE06 on the channel's crystal in our DFT code (8 atoms): 279 s on 16 vCPUs (AMD EPYC).", "melt, quench and vibrations of the glass with PET-MAD, 6 runs (105 atoms): 2,410 to 2,754 s each on 4 vCPUs (AMD EPYC).", "r²SCAN relaxation of the glass in our DFT code, 6 runs (105 atoms): 123 to 707 s each on 16 vCPUs (AMD EPYC, Intel Xeon).", "levels of the glass in our DFT code, once with HSE06 and twice with dielectric-dependent PBE0, 6 runs (105 atoms): 325 to 522 s each on 16 vCPUs (AMD EPYC).", "melt and quench of the insulator on the channel with PET-MAD, 10 runs (250 atoms): 879 to 1,473 s each on 16 vCPUs (AMD EPYC, Intel Xeon).", "r²SCAN relaxation of the stack in our DFT code, 10 runs (250 atoms): 295 to 1,118 s each on 16 vCPUs (AMD EPYC, Intel Xeon)."]}